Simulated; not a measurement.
{"formula": "Y6Zn5Al", "space_group": "Cmmm", "property": "plasma frequency and Fermi velocity", "method": {"name": "r²SCAN", "program": "The DFT code and BoltzTraP2 26.3.1", "known_error": "In our tests on 28 metals, its plasma frequencies missed the measured ones by 13% in the median and were mostly too high, most of all in the magnets Fe and FeSn, at 1.7 and 2.6 times the measured."}, "notes": ["BoltzTraP2 interpolated the bands from 847 irreducible k-points. The sums over the Fermi surface are at 300 K, without spin–orbit coupling. The plasma frequency is Drude's, unscreened. All electrons are taken to have one mean free path λ, which isn't calculated. Correlations that make electrons heavier are left out."], "structure": {"cell": {"a": 5.047, "b": 15.161, "c": 7.161}, "sites": [["Y", "4k", 0, 0, 0.2461], ["Y", "8n", 0, 0.3318, 0.2486], ["Zn", "2b", 0.5, 0, 0], ["Zn", "4i", 0, 0.1652, 0], ["Zn", "4j", 0, 0.1642, 0.5], ["Al", "2c", 0.5, 0, 0.5]], "relaxed_in": "r²SCAN", "starting_structure": "a calculated one from the Alexandria database"}, "values": {"plasma_frequency_eV": 3.27, "rms_fermi_velocity_1e5_m_per_s": 3.29, "resistivity_times_mean_free_path_1e-16_ohm_m2": 17.3, "lowest_plasma_frequency_eV": 3.23, "highest_plasma_frequency_eV": 3.3, "resistivity_times_mean_free_path_along_best_axis_1e-16_ohm_m2": 17.0, "resistivity_times_mean_free_path_along_worst_axis_1e-16_ohm_m2": 17.7}, "ground_state": {"method": "r²SCAN", "program": "dft", "energy_above_hull_meV_per_atom": 4, "magnetic_order": "none"}, "notes_on_the_results": {"notes": ["The plasma frequency is 3.30 eV along b, 3.28 along c and 3.23 along a, with a root mean square of 3.27. On their own k-mesh, these sums have 0.86 states per eV and atom at the Fermi level.", "The resistivity times λ is 17.0 × 10⁻¹⁶ Ω m² along a, 17.2 along c and 17.7 along b, with a harmonic mean of 17.3."]}, "run_times": {"this_property": ["r²SCAN single point with band energies, 7 runs (12 atoms, 160 k-points): from 11 s (bands at 60 k-points) to 31 s (bands at 847 k-points) on 16 vCPUs (AMD EPYC), summing to 2.2 min.", "BoltzTraP2, band interpolation and Boltzmann transport, 4 runs (12 atoms, 9 bands): from 2 s (60 irreducible k-points) to 7 s (847 irreducible k-points) on 4 vCPUs (Intel Xeon), summing to 16 s.", "Together these used 36 vCPU-minutes."]}}